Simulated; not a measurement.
{"formula": "FeCoZn2", "space_group": "P4mm", "property": "magnetocrystalline anisotropy and orbital moments", "method": {"name": "r²SCAN with spin–orbit coupling, in the projected form, by second variation, summed by tetrahedra", "program": "dft", "known_error": "On 20 ferromagnetic metals in our tests, given their measured structures and orders, it had the measured easy direction for 16 and the anisotropy constant within a factor of two for 10, but another order can reverse its sign. r²SCAN has no unique form for spins that can tilt. On 60 random magnets with small cells, in the DFT code but with smearing, older PAW data and coarser k-meshes, the spin–orbit part in its multicollinear form, which we trust less, differed from the projected form's by a median of 21%, and had the other sign for 6. In the projected form, second variation came within 10% of self-consistent runs for 56 of the 58 of those that had both."}, "notes": ["The anisotropy is for 0 K, and includes the dipolar energy. We haven't tested the orbital moments against measurements.", "An element's sites are numbered as they come in the structure.", "The remaining notes are on the crystal's structure and ground state.", "r²SCAN puts the magnetic metals Cr, Fe and Co too low in energy beside many of their compounds, so one that has been made can seem unstable, most of all where that element is among its competing phases.", "r²SCAN can give a metal moments that are too large, or that the real one lacks, and can choose the wrong order."], "structure": {"cell": {"a": 2.937, "c": 5.808}, "sites": [["Fe", "1a", 0, 0, 0], ["Co", "1b", 0.5, 0.5, 0.21], ["Zn", "1a", 0, 0, 0.4626], ["Zn", "1b", 0.5, 0.5, 0.7395]], "relaxed_in": "r²SCAN", "starting_structure": "a calculated one from the Alexandria database"}, "values": {"anisotropy_constant_MJ_per_m3": -0.37, "anisotropy_energy_meV_per_magnetic_atom": -0.057, "easy_plane_at_right_angles_to": "c", "direction_is_clear_of_the_k_point_error": true, "orbital_moments_μB": {"spins along c": {"Fe": 0.062, "Co": 0.065}, "spins along a": {"Fe": 0.056, "Co": 0.071}}}, "ground_state": {"method": "r²SCAN", "program": "dft", "energy_above_hull_meV_per_atom": 81, "magnetic_order": "antiferromagnetic"}, "notes_on_the_results": {"notes": ["In the calculated order, spins are parallel out to 4.80 Å, and opposed in all of the Co–Fe pairs at 5.04 Å and in all of the Co–Co pairs at 5.81 Å. The real crystal's pattern can be another.", "Spin–orbit coupling is added to the collinear state by second variation. In r²SCAN the spin moments within atomic spheres are Fe ±2.91, Co ±1.84, Zn1 ±0.03, Zn2 ±0.04 μB. The magnetic atoms are taken to be those of Fe and Co.", "The spins lie in the plane at right angles to c. Along c they cost 0.057 meV per magnetic atom more, so K = −0.366 MJ/m³, to within about 0.026 from the k-points and how they are summed.", "In meV per magnetic atom, the energy along a less that along c is made of +0.069 from spin–orbit coupling in second variation with smearing, −0.002 from removing the smearing and −0.124 from the dipolar fields between the atoms (without a sample's shape). Half the change in each element's spin–orbit energy is Fe +0.085, Co −0.018, Zn +0.002. That splits what two elements cause together equally between them, and would add up to the first part if second order were exact.", "Orbital moments are means over a site's atoms, projected on orthogonalised (Löwdin) atomic orbitals, in second variation, and positive where parallel to the atom's spin.", "The dipolar part is summed over the spin density of the run without spin–orbit coupling. It leaves out each atom's field on itself, taking an atom to be all the points that lie nearest to it. With touching spheres as the atoms, it would be −0.122 meV per magnetic atom, in place of −0.124.", "In its projected form, r²SCAN sees the spin density only along the direction that is being tested, so a tilt of the spins away from that direction has no exchange field.", "The finest k-mesh has 3,200 points. The directions' energies are summed on it by tetrahedra, which have no smearing but converge more slowly with the k-mesh. The density, the spin and orbital moments and the elements' shares have a Gaussian smearing of 0.1 eV. The PAW data and the cutoff, of 561 eV, are the defaults of the DFT code."]}, "run_times": {"this_property": ["r²SCAN single point (8 atoms, 400 k-points, spin-polarised): 38 s on 4 vCPUs (Intel Xeon).", "NumPy and SciPy, dipolar sum over the spin density: 5 s on 4 vCPUs (Intel Xeon).", "r²SCAN single point with force-theorem magnetic anisotropy, continued from the converged state (8 atoms, 400 k-points, 3,200-point k-mesh for the non-self-consistent bands, spin-polarised): 8.8 min on 4 vCPUs (Intel Xeon).", "Together these used 38 vCPU-minutes."]}}